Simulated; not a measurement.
{"property": "hyperfine couplings of a paramagnetic defect, as ESR and ENDOR would see them", "host": "silicon", "formula": "Si", "defect": "a vacancy of Si next to an interstitial O", "symbol": "v_Si–O_i", "charge": 1, "spin_S": "1/2", "method": "Every coupling is calculated by DFT, and not measured, in the plane-wave PAW program VASP 6.6.1 (a patched build), with the tensors as in Szász, Hornos, Marsman and Gali (Phys. Rev. B 88, 075202). Each is under its method's name: the screened hybrid HSE06; DD-PBE0, an unscreened hybrid with a share of 1/ε∞ = 0.089 of exact exchange (with ε∞ from HSE06 in our DFT code); the meta-GGA r²SCAN; or the GGA PBEsol. With less exact exchange a trapped carrier tends to spread further. The cell has 216 sites, on r²SCAN's lattice from our DFT code, with the Γ point alone, a cutoff of 400 eV and the PAW files O and Si_GW. The starting structure and the spin came from an earlier search over sites, shapes and spins, in r²SCAN and HSE06 in our DFT code. HSE06 relaxed it at that spin, aiming at forces under 0.05 eV/Å. Each method was then made self-consistent at that one structure and spin, from HSE06's orbitals. To show the one k-point's error, which is probably smaller in the hybrids, PBEsol was also run on a 2×2×2 Monkhorst–Pack mesh. The contact term includes VASP's perturbative term for the core's polarisation at O, which VASP finds with a GGA's potential in every method. It leaves out the frozen core's polarisation at Si. The calculation is scalar-relativistic, with no spin–orbit coupling, and so has no g shift and no orbital term. It has no vibrations either. Nuclear spins, moments and abundances are from EasySpin's table, after Stone (IAEA INDC(NDS)-0658 and 0650).", "lab_check": "For nuclei other than transition-metal guests' own, the method passed its check against 73 measured couplings of 45 centres: HSE06's median error in a coupling's size was 7%, with 65 within 30%. DD-PBE0's was 7%, r²SCAN's 10% and PBEsol's 19%. HSE06's median error in 16 measured quadrupole couplings' sizes was 8%, and 58 of 71 centres had the point group of their source's model. Signs weren't checked, and many of the measured values were read from abstracts or from others' tables. Another 8 measured centres have no finished calculation.", "known_error": "In tests in HSE06 on a few centres, the largest coupling of the atom with the most spin changed by up to 7% in a cell twice as large (5 centres, in SiC, AlN, Si₃N₄ and HfO₂), by up to 3% with a higher cutoff and finer grids (9 centres), and by under 1% when relaxed further (10). In the first two of those tests, weaker couplings changed by up to 11% and 6%. All of those were at the Γ point. For five more centres in smaller cells of InGaZnO₄, In₂O₃ and ZnO, three of them at a mean-value point, the higher cutoff and finer grids changed none by over 4%. In narrower gaps the spin reaches further, and the errors are larger: for Se⁺ in Si, in PBEsol, 512 sites on a mesh changed the nearest Si's coupling by about 20%, and a weaker one by over a factor of two. Each PAW file was tested on a few small radicals or free ions, against all-electron X2C in PySCF in the same functional, with the coupling's operator by our own code. Each isotope below has VASP's error in a for the worst test with s-like spin, and for the worst with pure p or d spin, whose a comes from polarisation alone, where there was such a test. Those errors are percentages of the all-electron HSE06 value, and a positive one lies on the side away from zero. With p or d spin, much of r²SCAN's and PBEsol's difference from HSE06 in a is this error in the core's treatment, so b and the atoms' spins compare the functionals more fairly. The field gradients weren't tested in that way. Quadrupole couplings of B, Zn, Ga, Ge and In may be somewhat off. Searching 61 defects again, with three times the random moves, found a lower state at 7 of their 183 stable charges (4%).", "definitions": "Couplings are for H = S·A·I, with the state's whole spin S, and include the sign of the isotope's magnetic moment. The isotropic part a is the contact term. The axial part b is half of the dipolar principal value of largest size, so an axial tensor has a + 2b along its axis and a − b across it. At g = 2, 28.0 MHz splits a line by 1 mT. Vzz is the electric field gradient's principal value of largest size, and η is |Vxx − Vyy|/|Vzz|. In the methods other than HSE06, b and Vzz are from the principal values whose axes lie nearest to HSE06's. An atom's spin is the net spin, in electrons, of all the space that is nearer to it than to any other atom, so a vacancy's is shared among its neighbours. The parts by angular momentum are those within its PAW sphere, which misses much of a diffuse orbital and can take in some of a neighbour's. Places are in Å from the defect's middle. They and the axes are in the Cartesian frame of the primitive cell below. A small v is a vacancy.", "notes": ["In PBEsol most of the spin has spread or moved to other atoms than HSE06's, as when the level falls in a band, so the values there aren't of the same state.", "The energy changes little in HSE06 as the spin is shared otherwise among its atoms, so a real centre may share it otherwise, or show an average."], "structure_in_HSE06": {"in_words": "One O lies 0.85 Å from a 4-fold site of Si, with 2 Si at 1.71 Å.", "atoms_as_element_x_y_z_spin": ["O 0.00 0.00 0.00 0.06", "Si 1.13 1.13 0.58 0.01", "Si -1.13 -1.13 0.58 0.01", "Si -1.53 1.53 -2.41 0.33", "Si 1.53 -1.53 -2.41 0.33"]}, "spin_on_all_atoms_by_element": {"HSE06": {"O": 0.07, "Si": 0.94}, "DD-PBE0": {"O": 0.06, "Si": 0.94}, "r²SCAN": {"O": 0.06, "Si": 0.94}, "PBEsol": {"O": 0.02, "Si": 0.98}, "PBEsol on the mesh": {"O": 0.05, "Si": 0.95}}, "isotopes": {"¹⁷O": {"I": "5/2", "γ/2π_MHz/T": -5.774, "Q_barn": -0.0256, "natural_abundance_percent": 0.038, "tests_on_radicals": {"with s-like spin": {"all_electron_a_in_HSE06_MHz": -275, "VASP's_error_percent": {"HSE06": 3, "r²SCAN": 15, "PBEsol": 6}}, "with pure p spin": {"all_electron_a_in_HSE06_MHz": -58.8, "VASP's_error_percent": {"HSE06": 5, "r²SCAN": 69, "PBEsol": 19}}, "VASP's_error_in_b_in_HSE06_percent": 2}}, "²⁹Si": {"I": "1/2", "γ/2π_MHz/T": -8.465, "natural_abundance_percent": 4.6832, "tests_on_radicals": {"with s-like spin": {"all_electron_a_in_HSE06_MHz": -416, "VASP's_error_percent": {"HSE06": 1, "r²SCAN": -5, "PBEsol": 2}}, "with pure p spin": {"all_electron_a_in_HSE06_MHz": -145, "VASP's_error_percent": {"HSE06": 3, "r²SCAN": -15, "PBEsol": 8}}, "VASP's_error_in_b_in_HSE06_percent": -1}}}, "about_the_shells": "No symmetry was imposed on the runs. The approximate point group has those of the crystal's operations that keep the nearby atoms within 0.07 Å (0.2 Å in a flexible network, if its bonds match), and the main spins and their couplings within 15%, in HSE06 or on a mesh if one was run. Spins and tensors are averaged over it, since the supercell and its k-point often have less symmetry than the defect. Where they split like nuclei by more than that, the group found is too low. A shell is the nuclei of one element that lie about as far from the defect's middle and whose principal values match within about 5% of the largest, by symmetry or by chance. Its values are their mean, and its place, neighbours and axis are those of one of them. Only the defect's own atoms, those with the most spin and the most strongly coupled are given, and none that lies nearly as close to the defect's image in the next cell. The values are for one frozen structure, whose spin can be gathered on fewer atoms than ESR finds. A real centre that hops or tunnels between like distortions shows their average, and one on another of the host's sites may differ.", "approximate_point_group": "C2v", "shells": [{"nucleus": "¹⁷O", "count": 1, "role": "the defect's own", "place_Å": "0.00 0.00 0.00", "from_the_nearest_atom_with_the_most_spin_Å": 3.23, "neighbours": "2 Si at 1.71 Å", "spin_on_each_atom": {"HSE06": 0.065, "DD-PBE0": 0.057, "r²SCAN": 0.063, "PBEsol": 0.019, "PBEsol on the mesh": 0.052}, "spin_in_its_sphere_in_HSE06": {"s": 0.008, "p": 0.012}, "isotropic_a_MHz": {"HSE06": -72.9, "DD-PBE0": -71.3, "r²SCAN": -73.3, "PBEsol": -35.3, "PBEsol on the mesh": -62.3}, "core's_part_of_a_in_HSE06_MHz": 0.5, "axial_b_MHz": {"HSE06": -1.79, "DD-PBE0": -1.25, "r²SCAN": -1.46, "PBEsol": -0.07, "PBEsol on the mesh": -1.58}, "principal_values_in_HSE06_MHz": [-76.5, -72.0, -70.3], "axis_of_b_in_HSE06": "0.00 0.00 1.00", "quadrupole_coupling_eQVzz/h_MHz": {"HSE06": -6.71, "DD-PBE0": -6.52, "r²SCAN": -6.53, "PBEsol": -6.23, "PBEsol on the mesh": -6.24}, "η_in_HSE06": 0.25}, {"nucleus": "²⁹Si", "count": 2, "role": "the one with the most spin in HSE06", "place_Å": "1.53 -1.53 -2.41", "neighbours": "3 Si at 2.32 to 2.33 Å", "spin_on_each_atom": {"HSE06": 0.326, "DD-PBE0": 0.279, "r²SCAN": 0.344, "PBEsol": 0.072, "PBEsol on the mesh": 0.238}, "spin_in_its_sphere_in_HSE06": {"s": 0.01, "p": 0.108, "d": -0.001}, "isotropic_a_MHz": {"HSE06": -69.5, "DD-PBE0": -52.9, "r²SCAN": -115, "PBEsol": -12.2, "PBEsol on the mesh": -43.0}, "axial_b_MHz": {"HSE06": -35.1, "DD-PBE0": -30.9, "r²SCAN": -38.4, "PBEsol": -8.09, "PBEsol on the mesh": -26.4}, "principal_values_in_HSE06_MHz": [-140, -34.4, -34.4], "axis_of_b_in_HSE06": "-0.55 0.55 0.62"}, {"nucleus": "²⁹Si", "count": 2, "place_Å": "-4.09 4.09 -2.22", "from_the_nearest_atom_with_the_most_spin_Å": 3.63, "neighbours": "4 Si at 2.35 to 2.38 Å", "spin_on_each_atom": {"HSE06": 0.014, "DD-PBE0": 0.016, "r²SCAN": 0.015, "PBEsol": 0.01, "PBEsol on the mesh": 0.016}, "spin_in_its_sphere_in_HSE06": {"s": 0.002, "p": 0.003}, "isotropic_a_MHz": {"HSE06": -20.1, "DD-PBE0": -17.1, "r²SCAN": -21.4, "PBEsol": -5.09, "PBEsol on the mesh": -11.5}, "axial_b_MHz": {"HSE06": -1.76, "DD-PBE0": -2.02, "r²SCAN": -2.15, "PBEsol": -1.53, "PBEsol on the mesh": -1.9}, "principal_values_in_HSE06_MHz": [-23.6, -19.1, -17.6], "axis_of_b_in_HSE06": "0.38 -0.38 0.85"}, {"nucleus": "²⁹Si", "count": 4, "place_Å": "1.38 -4.10 -4.96", "from_the_nearest_atom_with_the_most_spin_Å": 3.63, "neighbours": "4 Si at 2.35 to 2.37 Å", "spin_on_each_atom": {"HSE06": 0.016, "DD-PBE0": 0.017, "r²SCAN": 0.017, "PBEsol": 0.01, "PBEsol on the mesh": 0.018}, "spin_in_its_sphere_in_HSE06": {"s": 0.002, "p": 0.004, "d": 0.001}, "isotropic_a_MHz": {"HSE06": -18.1, "DD-PBE0": -15.0, "r²SCAN": -19.8, "PBEsol": -3.97, "PBEsol on the mesh": -11.0}, "axial_b_MHz": {"HSE06": -1.65, "DD-PBE0": -1.86, "r²SCAN": -1.85, "PBEsol": -1.25, "PBEsol on the mesh": -1.89}, "principal_values_in_HSE06_MHz": [-21.4, -16.8, -16.0], "axis_of_b_in_HSE06": "-0.60 0.48 0.64"}, {"nucleus": "²⁹Si", "count": 4, "place_Å": "0.00 5.46 -6.30", "from_the_nearest_atom_with_the_most_spin_Å": 5.74, "neighbours": "4 Si at 2.36 Å", "spin_on_each_atom": {"HSE06": 0.011, "DD-PBE0": 0.012, "r²SCAN": 0.013, "PBEsol": 0.008, "PBEsol on the mesh": 0.012}, "spin_in_its_sphere_in_HSE06": {"s": 0.001, "p": 0.004}, "isotropic_a_MHz": {"HSE06": -11.9, "DD-PBE0": -10.7, "r²SCAN": -13.0, "PBEsol": -3.76, "PBEsol on the mesh": -9.49}, "axial_b_MHz": {"HSE06": -1.38, "DD-PBE0": -1.48, "r²SCAN": -1.67, "PBEsol": -1.15, "PBEsol on the mesh": -1.42}, "principal_values_in_HSE06_MHz": [-14.7, -10.7, -10.4], "axis_of_b_in_HSE06": "0.60 0.52 -0.60"}, {"nucleus": "²⁹Si", "count": 2, "place_Å": "-5.45 5.45 -0.84", "from_the_nearest_atom_with_the_most_spin_Å": 5.76, "neighbours": "4 Si at 2.36 to 2.37 Å", "spin_on_each_atom": {"HSE06": 0.004, "DD-PBE0": 0.004, "r²SCAN": 0.004, "PBEsol": 0.003, "PBEsol on the mesh": 0.007}, "spin_in_its_sphere_in_HSE06": {"s": 0.001}, "isotropic_a_MHz": {"HSE06": -10.1, "DD-PBE0": -9.12, "r²SCAN": -10.2, "PBEsol": -2.89, "PBEsol on the mesh": -6.96}, "axial_b_MHz": {"HSE06": 0.6, "DD-PBE0": 0.36, "r²SCAN": 0.65, "PBEsol": -0.33, "PBEsol on the mesh": -0.72}, "principal_values_in_HSE06_MHz": [-11.3, -10.1, -8.89]}, {"nucleus": "²⁹Si", "count": 2, "place_Å": "1.36 1.36 -4.97", "from_the_nearest_atom_with_the_most_spin_Å": 3.86, "neighbours": "4 Si at 2.35 Å", "spin_on_each_atom": {"HSE06": 0.003, "DD-PBE0": 0.002, "r²SCAN": 0.002, "PBEsol": 0.002, "PBEsol on the mesh": 0.005}, "spin_in_its_sphere_in_HSE06": {"s": 0.001}, "isotropic_a_MHz": {"HSE06": -9.19, "DD-PBE0": -7.73, "r²SCAN": -7.92, "PBEsol": -1.82, "PBEsol on the mesh": -8.38}, "axial_b_MHz": {"HSE06": 0.84, "DD-PBE0": 0.63, "r²SCAN": 0.86, "PBEsol": 0.16, "PBEsol on the mesh": 0.49}, "principal_values_in_HSE06_MHz": [-10.6, -9.43, -7.51], "axis_of_b_in_HSE06": "0.71 -0.71 0.00"}, {"nucleus": "²⁹Si", "count": 2, "place_Å": "-2.73 2.73 -0.82", "from_the_nearest_atom_with_the_most_spin_Å": 2.33, "neighbours": "4 Si at 2.33 to 2.38 Å", "spin_on_each_atom": {"HSE06": 0.002, "DD-PBE0": 0.005, "r²SCAN": 0.001, "PBEsol": 0.005, "PBEsol on the mesh": 0.009}, "spin_in_its_sphere_in_HSE06": {"s": -0.001, "p": -0.006, "d": 0.003}, "isotropic_a_MHz": {"HSE06": 7.66, "DD-PBE0": 6.26, "r²SCAN": 6.74, "PBEsol": 2.02, "PBEsol on the mesh": 4.03}, "axial_b_MHz": {"HSE06": 0.84, "DD-PBE0": 0.62, "r²SCAN": 0.86, "PBEsol": 0.41, "PBEsol on the mesh": 0.58}, "principal_values_in_HSE06_MHz": [9.34, 7.29, 6.33], "axis_of_b_in_HSE06": "0.69 -0.69 -0.19"}], "agreement_between_methods": {"about": "Each is against HSE06. The overlap is 1 − Σ|s − s′|/Σ(|s| + |s′|) over all atoms, and is 1 where their spins are the same. The counts and the mean are over the shells above that have a principal value of 5 MHz or more in HSE06, and the mean is of the changes' sizes, in the principal value whose axis lies nearest to that of HSE06's largest.", "DD-PBE0": {"overlap_of_the_atoms'_spins": 0.9, "shells_with_the_same_sign_of_a": "8 of 8", "same_strongest_shell": true, "mean_change_in_the_largest_principal_value_percent": 13}, "r²SCAN": {"overlap_of_the_atoms'_spins": 0.94, "shells_with_the_same_sign_of_a": "8 of 8", "same_strongest_shell": true, "mean_change_in_the_largest_principal_value_percent": 12}, "PBEsol": {"overlap_of_the_atoms'_spins": 0.4, "shells_with_the_same_sign_of_a": "8 of 8", "same_strongest_shell": false, "mean_change_in_the_largest_principal_value_percent": 70}}, "host_crystal": {"space_group": "Fd-3m", "primitive_cell_Å": ["0.0000 2.7221 -2.7221", "-2.7221 -2.7221 0.0000", "0.0000 2.7221 2.7221"], "supercell_matrix": [[-3, -6, -3], [-3, 0, 3], [-3, 0, -3]], "nearest_image_Å": 16.3}, "run_times": ["a rough start in PBEsol or PBEsol+U, an HSE06 relaxation, and the couplings in HSE06 and then in the three other methods, and in PBEsol on a mesh, in VASP (216 atoms): 7,560 s on 32 vCPUs (AMD EPYC)."]}